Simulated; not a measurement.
{"formula": "LuPd2Si", "space_group": "Pnma", "property": "relaxed structure and formation energy", "method": {"name": "r²SCAN", "program": "dft", "known_error": "On alloys and other crystals with few anions or none in our tests, it missed measured formation enthalpies by 0.05 eV per atom and volumes by 1.5% on average. Its competing phases and elements may have used any of our builds. Put on one zero, their energies agreed within 0.13 meV per atom in nine of ten, but about one magnetic run in fifty ended in another state."}, "notes": ["A learned potential took the relaxation's first steps, and DFT finished it. No distortion of lower symmetry was looked for, except any that an order of spins or orbitals brings, so the crystal may be unstable against one.", "The hull is built from a list of measured and predicted phases of these elements, in the same method. Most of those were relaxed by a learned potential and then loosely by DFT, which in a few left the potential's cell as it was.", "In our tests the cohesive energies of 22 transition metals missed by 0.4 eV per atom on average, and a compound carries its elements' errors in proportion.", "The states at the Fermi level are averaged over about 0.1 eV.", "The formation energy is relative to hcp Lu (ferromagnetic in r²SCAN, unlike the real metal; the moments lower that metal by about 25 meV per Lu atom), fcc Pd (ferromagnetic in r²SCAN, unlike the real metal; the moments lower that metal by about 10 meV per Pd atom) and diamond Si.", "Our list of phases has no other structure of this formula, so none was compared."], "structure": {"cell": {"a": 7.158, "b": 6.956, "c": 5.424}, "sites": [["Lu", "4c", 0.0261, 0.25, 0.1393], ["Pd", "8d", 0.1795, 0.0518, 0.5939], ["Si", "4c", 0.3784, 0.25, 0.862]], "relaxed_in": "r²SCAN", "before_relaxation": {"source": "a calculated one from the Materials Project", "space_group": "Pnma", "cell": {"a": 7.16, "b": 6.936, "c": 5.43}, "sites": [["Lu", "4c", 0.0268, 0.25, 0.141], ["Pd", "8d", 0.1797, 0.0512, 0.5931], ["Si", "4c", 0.3787, 0.25, 0.8604]]}}, "values": {"formation_energy_eV_per_atom": -0.994, "energy_above_hull_meV_per_atom": 0, "cohesive_energy_eV_per_atom": 5.29, "band_gap_eV": 0.0, "states_at_fermi_level_per_eV_per_atom": 0.3, "unenhanced_sommerfeld_coefficient_mJ_per_K2_per_mol_of_atoms": 0.71, "density_g_per_cm3": 10.23, "volume_Å3_per_atom": 16.88, "magnetic_order": "none", "dimensions_of_bonding": 3, "is_polar": false, "nearest_neighbours_Å": {"Pd–Si": 2.46, "Lu–Si": 2.9}, "neighbours": {"Lu": "3 Si (1 at 2.90, 1 at 2.92 and 1 at 2.94 Å) and 10 Pd at 2.94 to 3.44 Å", "Pd": "3 Si (1 at 2.46, 1 at 2.48 and 1 at 2.57 Å), 4 Pd (1 at 2.76, 1 at 2.86 and 2 at 2.98 Å) and 5 Lu at 2.94 to 3.44 Å", "Si": "6 Pd (2 at 2.46, 2 at 2.48 and 2 at 2.57 Å) and 3 Lu (1 at 2.90, 1 at 2.92 and 1 at 2.94 Å)"}, "shortest_distances_of_other_pairs_Å": {"Lu–Lu": 3.77, "Si–Si": 3.78}, "lowest_mixture_of_other_formulas": [{"formula": "Lu4Pd12Si", "space_group": "Im-3m", "share_of_atoms": 0.386, "formation_energy_eV_per_atom": -0.961, "structure_is_by_analogy": true}, {"formula": "LuPd2Si2", "space_group": "I4/mmm", "share_of_atoms": 0.341, "formation_energy_eV_per_atom": -0.907, "structure_is_from": "the Materials Project"}, {"formula": "LuPdSi", "space_group": "Pmmn", "share_of_atoms": 0.273, "formation_energy_eV_per_atom": -1.024, "structure_is_by_analogy": true}], "energy_above_that_mixture_meV_per_atom": -34}, "notes_on_the_results": {"notes": ["The relaxed crystal is itself among the listed phases, one from the Materials Project, and the Materials Project or the COD lists a sample in its space group.", "No lower state came from starting with parallel or opposed spins."]}, "run_times": {"relaxation_and_ground_state": ["r²SCAN single point, 3 runs (16 atoms): from 14 s (120 k-points, light settings) to 26 s (128 k-points, light settings) on 4 vCPUs (AMD EPYC), summing to 61 s.", "r²SCAN single point, 9 runs: from 12 s (16 atoms, 120 k-points, spin-polarised, light settings) to 36 s (32 atoms, 64 k-points, spin-polarised, light settings) on 16 vCPUs, summing to 2.9 min.", "r²SCAN relaxation (16 atoms, 160 k-points, 6 steps): 20 s on 16 vCPUs (AMD EPYC).", "r²SCAN single point with band energies (16 atoms, 160 k-points, bands at 170 k-points): 25 s on 16 vCPUs (AMD EPYC).", "Together these used 63 vCPU-minutes."]}}